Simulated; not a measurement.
{"formula": "Ti2Ru3As2", "space_group": "R3m", "property": "Raman spectrum", "method": {"name": "harmonic modes at Γ, from force constants, Born charges and Raman tensors by perturbation theory in r²SCAN, with Placzek's formula for a powder's areas at 532 nm and 300 K, off resonance", "program": "The DFT code, with our own scripts for the modes, their symmetries and their areas", "known_error": "In our tests on 40 insulators, half of 110 measured Raman lines were met within 1.4%, and nine in ten within 7%."}, "notes": ["Strongest means of largest area. Widths aren't calculated, and a narrow line may stand taller.", "Only a few kinds of bond are examined in naming a mode's motion, so it may also stretch others.", "Stability away from Γ wasn't calculated."], "caution": "Some of these results are doubtful; see the notes after them.", "values": {"lines_allowed_by_symmetry": 12, "strongest_line_cm-1": null, "strongest_line_percent_of_area": null, "strongest_line_efficiency_1e-9_per_cm_per_sr": null, "total_efficiency_1e-9_per_cm_per_sr": null, "lines": [{"frequency_cm-1": 135, "symmetry": "E", "area_percent_of_strongest": null, "kinetic_energy_and_motion": "Ru 56%, As 34%"}, {"frequency_cm-1": 163, "symmetry": "E", "area_percent_of_strongest": null, "kinetic_energy_and_motion": "As 52%, Ru 32%, Ti 16%; stretches Ru–As"}, {"frequency_cm-1": 178, "symmetry": "A1", "area_percent_of_strongest": null, "kinetic_energy_and_motion": "As 75%, Ru 23%; stretches Ru–As"}, {"frequency_cm-1": 199, "symmetry": "A1", "area_percent_of_strongest": null, "kinetic_energy_and_motion": "Ru 55%, As 41%; stretches Ru–As"}, {"frequency_cm-1": 215, "symmetry": "E", "area_percent_of_strongest": null, "kinetic_energy_and_motion": "Ru 57%, Ti 25%, As 18%"}, {"frequency_cm-1": 219, "symmetry": "A1", "area_percent_of_strongest": null, "kinetic_energy_and_motion": "Ru 60%, As 32%; stretches Ru–As"}, {"frequency_cm-1": 227, "symmetry": "E", "area_percent_of_strongest": null, "kinetic_energy_and_motion": "As 54%, Ru 27%, Ti 18%; stretches Ru–As"}, {"frequency_cm-1": 238, "symmetry": "E", "area_percent_of_strongest": null, "kinetic_energy_and_motion": "Ru 54%, Ti 34%"}, {"frequency_cm-1": 244, "symmetry": "A1", "area_percent_of_strongest": null, "kinetic_energy_and_motion": "Ru 69%, Ti 19%"}, {"frequency_cm-1": 250, "symmetry": "A1", "area_percent_of_strongest": null, "kinetic_energy_and_motion": "Ti 55%, Ru 32%"}, {"frequency_cm-1": 268, "symmetry": "E", "area_percent_of_strongest": null, "kinetic_energy_and_motion": "Ti 79%, Ru 19%"}, {"frequency_cm-1": 288, "symmetry": "A1", "area_percent_of_strongest": null, "kinetic_energy_and_motion": "Ti 94%"}], "optical_modes_by_where_symmetry_allows_them": {"Raman and infrared": "6A1 + 6E"}, "mean_electronic_permittivity": 26.38}, "structure": {"cell": {"a": 4.211, "c": 20.565}, "sites": [["Ti", "3a", 0, 0, 0], ["Ti", "3a", 0, 0, 0.4889], ["Ru", "3a", 0, 0, 0.1227], ["Ru", "3a", 0, 0, 0.6173], ["Ru", "3a", 0, 0, 0.8719], ["As", "3a", 0, 0, 0.2523], ["As", "3a", 0, 0, 0.7403]], "relaxed_in": "r²SCAN", "starting_structure": "a calculated one from the Open Quantum Materials Database"}, "ground_state": {"method": "r²SCAN", "program": "dft", "energy_above_hull_meV_per_atom": 29, "magnetic_order": "none"}, "notes_on_the_results": {"notes": ["In r²SCAN the least direct gap is only 0.58 eV, under our limit of 0.7 eV, below which a response of third order depends strongly on the gap, and may not be converged. So the lines' areas are unsettled, and nothing that rests on them counts as a value.", "By the unsettled areas, the line of largest area, at 163 cm⁻¹ and of symmetry E, has an efficiency of 8800 × 10⁻⁹ per cm and steradian, and 19% of the area of all the transverse lines. Together, they have 46135 × 10⁻⁹ per cm and steradian.", "The line at 135 cm⁻¹ is 79% as strong as the strongest, so the calculation's error could make them change places.", "For the three strongest lines by the unsettled areas, the sites with at least 15% of the kinetic energy are: As2 (52%) and Ru3 (23%) in the E line at 163 cm⁻¹; Ru2 (30%), Ru1 (26%) and As1 (21%) in the E line at 135 cm⁻¹; Ti1 (77%) and Ti2 (18%) in the A1 line at 288 cm⁻¹. An element's sites are numbered in the structure's order.", "With a least direct gap of only 0.58 eV in r²SCAN, the Raman strengths are rough, and in our test a gap of 1.2 eV gave ZnO the wrong strongest line. They grow fast as a gap narrows, so any error in the gap shows in them, and a laser of 2.33 eV that is near the real gap, or above it, gives other strengths, by resonance.", "Polar modes are given at their transverse frequencies, with only the Raman area that is scattered within about 15 cm⁻¹ of those. Their longitudinal and oblique waves scatter at other frequencies, up to 332 cm⁻¹, and are left out of the lines, the total and the shares.", "The remaining notes are on the crystal's structure and ground state.", "At its size, the gap in r²SCAN is typically 20 to 40% too narrow, by our tests, and can be under half the real one."]}, "run_times": {"this_property": ["r²SCAN DFPT Γ-point phonons, permittivity and Born charges with their ground state (7 atoms, 392 k-points, further k-points of its own for the field's response): 32 s on 16 vCPUs (AMD EPYC).", "r²SCAN DFPT Raman tensors and χ⁽²⁾ with their ground state (7 atoms, 6×6×6 k-mesh, 11×11×11 k-mesh for the density and further k-points of its own for the field's response): 4.1 min on 16 vCPUs (AMD EPYC).", "Together these used 74 vCPU-minutes."]}}